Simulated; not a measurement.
{"fragment": "Al(CH3CH(CH2)CH3)3", "formula": "AlC12H27", "covered_by": "Sc*, 21 in the cell, or 10.3 a nm²", "abbreviations": {"CH3CH(CH2)CH3": "isobutyl, C4H9"}, "face": "Al₃Sc(111)", "about": "Part of a network of reactions for the thermal atomic layer deposition of Al3Sc on itself. The slab was cut from the crystal at rev-vdW-DF2's lattice (a = 4.094 Å), and is 7.3 Å thick, with its lowest 50% of atoms held and Al and Sc outermost. In rev-vdW-DF2 it had the lowest surface energy of 9 endings of 5 low-index faces that aren't polar, each in its smallest cell, at chemical potentials midway between those of the film's equilibria with its two neighbouring solids. In rev-vdW-DF2's tests of this slab with Cl, CO and an adatom, a finer k-mesh than the energies' moved an energy of adsorption by up to 0.03 eV (2.3%), a wider cell (where the site was the same) by 0.04 eV (2.8%), and more held layers by 0.11 eV (7.6%), where the percentages are of those energies' mean size.", "method": "Plane-wave PAW DFT in our DFT code. rev-vdW-DF2 made the structures and vibrations, from starts that learned potentials proposed, and r²SCAN+rVV10, optB88-vdW and RPBE are single points on those structures. optB88-vdW is close kin to rev-vdW-DF2, so their agreement shows little. RPBE has no dispersion, so it binds large fragments too weakly, to the slab and to each other. A star marks what is adsorbed. Energies are electronic, with no zero-point energy unless they say so. PET-MAD ran with D3 dispersion. The slab is Al84Sc28, with its lowest 56 atoms held, in a cell of 2.03 nm² by 30 Å, with a dipole correction. Its k-mesh is 2×2 shifted for structures and 2×2 shifted for energies, which are extrapolated from a Gaussian smearing of 0.2 eV. Each energy had a search for lower electronic states. rev-vdW-DF2's also tested for a magnet, and the other methods have spin only where it found one. But r²SCAN+rVV10, which favours magnets, was tried with spin on this layer in any case. In a bond or a structure the slab's atoms are marked (s) and the layer's (l), and z is from the slab's highest atom under the layer alone. Atoms count as bonded within 1.22 times the sum of their covalent radii plus 0.1 Å, and hollows of different stacking aren't told apart. Wavenumbers are with the slab held still, so by the reduced mass the stretch of a bond to one of its atoms is too low, by up to about half where that atom is much the lighter. The layer is held still too, so the stretch of a heavy atom's bond to one of its light atoms can be several times too low. The layer serves as the surface. Its atoms stay near their places in the lowest arrangement found in which all touch the slab, and none of the slab's moves by over about 1.8 Å. Each energy is taken against that layer alone. Whatever the equation names is added to the whole layer. Whether such a layer would form, or last at a process's temperature, isn't tested here.", "the_layer_alone_in_rev-vdW-DF2": {"copies_by_their_bonds": {"Sc to 3 Al": 14, "Sc to 1 Sc": 7}, "contacts_of_bonding_length_between_copies": {"Sc–Sc": 63}}, "known_errors": ["Against 9 binding energies of H, O and small molecules on Ru, Rh and Ir, derived from measurements, the mean absolute error was 0.33 eV (29% of the mean size) in rev-vdW-DF2, 0.49 (43%) in r²SCAN+rVV10, 0.33 (29%) in optB88-vdW and 0.29 (25%) in RPBE. In rev-vdW-DF2, all of them were too strong. RPBE's error is mostly that of NH₃ and two alkanes, which it binds too weakly or not at all. In rev-vdW-DF2, 7 differences between them of over 0.2 eV (0.61 on average) were 25% off, and 100% had the right sign. So rev-vdW-DF2 missed our pass mark (0.2 eV and 25%, with differences under 50% off and 85% right in sign). Trends between faces are barely tested. No measured case had a halogen, a precursor or a large ligand, or was on Mo or a compound.", "In all 26 whole reactions that were checked against tabulated enthalpies (of metal halides, carbonyls and RuO₄), all four methods put the way from the gaseous precursor to the film too far uphill, by a mean 1.6 to 1.9 eV a molecule (47% to 57% of the mean size). Their spread doesn't show this error, and how it's shared among the steps is unknown.", "That check is of clean faces. Among spectators only two values were checked, water's binding among O on Ru and CO's barrier to burning among O on Rh (with 0.44 of a layer, against the measured 0.5), and the mean absolute error was 0.18 eV (20% of the mean size) in rev-vdW-DF2, 0.33 (37%) in r²SCAN+rVV10, 0.18 (21%) in optB88-vdW and 0.27 (30%) in RPBE. These are too few for a pass.", "A lower arrangement may exist. A fragment that is no step's reactant has seldom had such a start.", "Of 161 random states and tops on covered faces, a search twice as long from another seed found one lower by over 0.1 eV for 29 (18%), by 1.12 eV at most, and only a higher one for 25. It found one for 1 of the 2 that had none.", "In 14 random cases with no spin in the narrower cells, VASP's r²SCAN+rVV10 gave the saddles' heights over their two ends within 0.008 eV of this program's on average (1.0% of their mean size), and 0.04 eV at worst."], "search": "The learned potential PET-MAD relaxed 112 starts, and then 96 changes to the lowest. The starts brought the free molecule down onto the layer, and as that could bond its centre to the surface, 72 more were docked. Another learned potential relaxed the lowest again, with more starts. DFT relaxed 4 of the proposed structures.", "reaction": "Al(CH3CH(CH2)CH3)3(g) → Al(CH3CH(CH2)CH3)3*", "its_energy_eV": {"covered": {"rev-vdW-DF2": -3.2, "r²SCAN+rVV10": -3.54, "optB88-vdW": -3.28, "RPBE": -1.61, "range": "1.93 eV, 66% of their mean size (0.34 eV without RPBE)", "signs": "agree"}, "clean": {"rev-vdW-DF2": -1.57, "r²SCAN+rVV10": -1.59, "optB88-vdW": -1.68, "RPBE": 0.37}}, "rise_from_the_clean_face_eV": {"rev-vdW-DF2": -1.64, "r²SCAN+rVV10": -1.94, "optB88-vdW": -1.6, "RPBE": -1.97, "range": "0.37 eV, 21% of their mean size (0.34 eV without RPBE)", "signs": "agree"}, "in_rev-vdW-DF2": {"bonded": "Al to 4 Sc; C to 1 Sc (×6); H to 1 Sc (×6)", "bonded_on_the_clean_face": "Al to 1 Al and 1 Sc; C to 1 Sc; H to 1 Sc", "bonds_to_the_slab_Å": {"Al1–Sc(l)": [2.77, 2.87, 2.87, 2.87], "C2–Sc(l)": [2.31], "H4–Sc(l)": [2.28], "C5–Sc(l)": [2.67], "H6–Sc(l)": [2.17], "C15–Sc(l)": [2.31], "H17–Sc(l)": [2.28], "C18–Sc(l)": [2.67], "H19–Sc(l)": [2.17], "C28–Sc(l)": [2.31], "H30–Sc(l)": [2.28], "C31–Sc(l)": [2.67], "H32–Sc(l)": [2.17]}, "own_bonds_Å": {"Al1–C2": 2.2, "C2–C5": 1.54, "C5–C7": 1.53, "C5–C11": 1.53, "Al1–C15": 2.2, "C15–C18": 1.54, "C18–C20": 1.53, "C18–C24": 1.53, "Al1–C28": 2.2, "C28–C31": 1.54, "C31–C33": 1.53, "C31–C37": 1.53}, "bader_charge_e": -1.94, "bader_charges_e": {"Al1": 0.56, "C2": -0.68, "C5": 0.03, "C7": 0.02, "C11": 0.03, "C15": -0.68, "C18": 0.03, "C20": 0.02, "C24": 0.03, "C28": -0.68, "C31": 0.03, "C33": 0.03, "C37": 0.02}, "work_function_eV": {"the_layer_alone": 3.72, "with_it": 3.13}, "wavenumbers_cm-1": "39 50 52 56 57 60 86 88 96 138 139 161 164 165 178 226 228 230 235 236 241 253 277 277 317 318 338 376 388 388 414 416 416 513 517 518 563 563 615 789 789 792 891 892 892 927 927 927 947 947 947 973 973 983 1018 1022 1023 1134 1134 1137 1152 1152 1152 1174 1174 1179 1242 1243 1243 1347 1347 1347 1367 1367 1367 1393 1393 1396 1418 1419 1420 1425 1430 1430 1434 1434 1435 1446 1446 1447 1457 1457 1458 2515 2515 2516 2721 2722 2724 2922 2923 2925 2931 2932 2934 2944 2945 2950 2989 2990 2990 2992 2993 2993 2997 2997 2998 3015 3015 3015", "structure_Å": "Al1 0.00 0.00 4.76; C2 1.89 -0.49 5.78; H3 1.36 -0.58 6.75; H4 2.16 -1.56 5.56; C5 3.18 0.31 6.03; H6 3.69 0.60 5.06; C7 4.22 -0.50 6.80; H8 3.84 -0.76 7.81; H9 5.16 0.07 6.93; H10 4.46 -1.44 6.29; C11 2.92 1.66 6.70; H12 2.30 2.31 6.06; H13 2.40 1.53 7.66; H14 3.86 2.19 6.88; C15 -0.52 1.88 5.78; H16 -0.18 1.47 6.75; H17 0.27 2.65 5.56; C18 -1.86 2.60 6.02; H19 -2.36 2.91 5.05; C20 -1.68 3.91 6.80; H21 -2.64 4.44 6.92; H22 -0.98 4.59 6.28; H23 -1.27 3.70 7.80; C24 -2.90 1.70 6.68; H25 -2.53 1.32 7.65; H26 -3.83 2.26 6.87; H27 -3.15 0.84 6.05; C28 -1.37 -1.39 5.78; H29 -1.19 -0.89 6.75; H30 -2.43 -1.09 5.56; C31 -1.32 -2.91 6.03; H32 -1.33 -3.50 5.05; C33 -0.02 -3.36 6.69; H34 0.12 -2.84 7.66; H35 0.85 -3.15 6.06; H36 -0.04 -4.44 6.88; C37 -2.55 -3.40 6.80; H38 -2.53 -4.50 6.92; H39 -3.48 -3.14 6.28; H40 -2.58 -2.94 7.80; Sc(l) 0.00 0.00 1.98; Sc(l) -1.73 -1.96 3.57; Sc(l) 2.57 -0.51 3.57; Sc(l) -0.83 2.48 3.57"}, "doubts": ["Some of these results are doubtful; see the notes after them."], "notes_on_the_results": {"doubts": ["Al(CH3CH(CH2)CH3)3* moves an atom of the slab or the layer by 0.97 Å, so it doesn't simply lie on the face as that was cut.", "Al(CH3CH(CH2)CH3)3* has a moment in r²SCAN+rVV10 that differs from rev-vdW-DF2's by over 2 μB, so that energy may include the slab's own magnetism.", "The layer alone has a moment in r²SCAN+rVV10 that differs from rev-vdW-DF2's by over 2 μB, so that energy may include the slab's own magnetism."]}, "run_times": ["a search for a fragment's layers with the learned potential PET-MAD (147 atoms): 5,693 s on 16 vCPUs (Intel Xeon).", "anneals by molecular dynamics, and relaxations with a learned potential, and not DFT (133 atoms): 142 s on one shared H100.", "relaxations with a learned potential, and not DFT, 2 runs (133 to 173 atoms): 1 to 64 s each on one shared H100.", "rev-vdW-DF2 relaxation of a slab in our DFT code, 9 runs (133 to 173 atoms): 259 to 3,143 s each on 16 vCPUs (AMD EPYC, Intel Xeon).", "rev-vdW-DF2 single point on a slab in our DFT code, with a search for lower electronic states, 4 runs (133 to 173 atoms): 47 to 986 s each on 16 vCPUs (AMD EPYC, Intel Xeon).", "a search for a fragment's poses with the learned potential PET-MAD (173 atoms): 4,434 s on 16 vCPUs (Intel Xeon).", "r²SCAN+rVV10 single point on a slab in our DFT code, with a search for lower electronic states, 4 runs (133 to 173 atoms): 312 to 5,683 s each on 16 vCPUs (Intel Xeon).", "optB88-vdW single point on a slab in our DFT code, with a search for lower electronic states, 2 runs (133 to 173 atoms): 69 to 101 s each on 16 vCPUs (AMD EPYC).", "RPBE single point on a slab in our DFT code, with a search for lower electronic states, 2 runs (133 to 173 atoms): 69 to 117 s each on 16 vCPUs (AMD EPYC, Intel Xeon).", "rev-vdW-DF2 force constants of an adsorbate by finite differences in our DFT code, 7 runs (173 atoms): 1,165 to 3,133 s each on 16 vCPUs (AMD EPYC, Intel Xeon)."]}